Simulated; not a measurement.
{"material": "amorphous Be₀.₅Lu₀.₅O₀.₇₆N₀.₃₃ on Si", "family": "amorphous insulators on silicon, germanium and other cubic channels", "design": {"channel": "Si", "host": "Be", "guest": "Lu", "share": 0.5, "nitrogen": 0.3}, "what": "one cell of amorphous Be₀.₅Lu₀.₅O₀.₇₆N₀.₃₃", "formula": "Be29Lu29N19O44", "method": "Quenched from the melt with the learned potential PET-MAD, which also gave the vibrations, and relaxed with its cell in r²SCAN (our DFT code). The gap with vibrations is from one snapshot, so its difference from the gap at rest is noisy. A gap is at Γ. It passes over one filled level for every 20 anions, and up to as many empty ones that are spread over fewer than ten atoms. The optical permittivity is from r²SCAN in VASP.", "check_against_measurements": {"summary": "This method failed its check, against internal photoemission from one group on 12 channels and photoemission from seven groups on silicon. Between channels, a change in the insulator's conduction edge over the channel's valence edge was 0.68 eV off (root mean square), where 0.5 was allowed and predicting no change gives 0.70. A change of insulator was 0.69 eV off for electrons, against 0.64, and 0.87 for holes, against 0.92. Without silica, both were about twice as far off as predicting no change. Against internal photoemission, the conduction edges of insulators other than silica lay 0.5 eV too low on silicon, on average, and 0.5 eV too high on germanium. Barriers for holes were 0.7 eV too high on average, and Al₂O₃'s and HfO₂'s on silicon 0.9 to 2.3 eV too high. Nine of the alloy channels weren't compared, SiGe among them. The channel's gap, which the barrier for electrons subtracts, is unchecked, as are the density, the permittivity and the bonds.", "properties": {}}, "caveats": ["By our own rule, a cell is partly crystallised if its cations' strongest Bragg peak is over half a perfect crystal's. Glassy ones have 0.15 to 0.4 of it, and some lie between.", "The hybrid's gaps of these glasses can miss those of real films by about 2 eV either way. Silica's is 9.9 eV against a measured 8.9 (Afanas'ev and Stesmans, 2000)."], "quench_ps": 15.3, "partly_crystallised": false, "density_g_cm3": 7.821, "optical_permittivity_zz": 4.147, "gap_ev": {"r2scan": 3.594, "hse06": 4.443, "dielectric_dependent_pbe0": 5.101, "dielectric_dependent_pbe0_with_vibrations": 5.043}, "cations": {"Be": {"anions_around": 3.345, "median_bond_angstrom": 1.637}, "Lu": {"anions_around": 6.931, "median_bond_angstrom": 2.312}}, "largest_force_left_ev_angstrom": 0.042, "structure_from_learned_potential": {"lattice_angstrom": [[11.019, 0.0, 0.0], [0.0, 11.019, 0.0], [0.0, 0.0, 11.019]], "sites_fractional": [["Be", 0.0153, 0.6474, 0.5508], ["Be", 0.4109, 0.0661, 0.6086], ["N", 0.725, 0.2342, 0.6898], ["Be", 0.8665, 0.4416, 0.5338], ["N", 0.7259, 0.3968, 0.495], ["N", 0.2742, 0.7987, 0.7752], ["N", 0.6031, 0.6192, 0.1056], ["Lu", 0.2266, 0.0394, 0.0909], ["Lu", 0.8355, 0.862, 0.7804], ["O", 0.6262, 0.2866, 0.0986], ["Be", 0.6186, 0.346, 0.4054], ["N", 0.3139, 0.2353, 0.0441], ["Be", 0.5035, 0.9803, 0.0859], ["N", 0.3926, 0.0027, 0.9872], ["N", 0.3931, 0.2096, 0.5756], ["O", 0.3922, 0.7477, 0.5031], ["Be", 0.8527, 0.2035, 0.7723], ["Lu", 0.4684, 0.8509, 0.8866], ["O", 0.3308, 0.0558, 0.2581], ["Lu", 0.7846, 0.7884, 0.4755], ["O", 0.5598, 0.0738, 0.1768], ["O", 0.6528, 0.8869, 0.839], ["Lu", 0.4511, 0.2392, 0.1997], ["O", 0.7401, 0.6164, 0.3313], ["Lu", 0.539, 0.8475, 0.5904], ["Lu", 0.3112, 0.6291, 0.6444], ["O", 0.0733, 0.0049, 0.9716], ["O", 0.0246, 0.4918, 0.8424], ["Be", 0.2737, 0.7181, 0.8999], ["O", 0.2151, 0.4857, 0.5272], ["O", 0.8249, 0.8979, 0.3194], ["Be", 0.7312, 0.5523, 0.4672], ["Be", 0.5187, 0.7417, 0.1157], ["Lu", 0.6929, 0.4608, 0.1819], ["O", 0.0905, 0.6749, 0.4302], ["Be", 0.4132, 0.4794, 0.2543], ["O", 0.7656, 0.4688, 0.9881], ["N", 0.589, 0.861, 0.0657], ["Be", 0.5667, 0.5665, 0.6574], ["Lu", 0.9215, 0.2064, 0.2666], ["O", 0.4553, 0.4753, 0.626], ["O", 0.6882, 0.0883, 0.9602], ["Lu", 0.1362, 0.8588, 0.6064], ["Be", 0.4846, 0.1553, 0.4735], ["N", 0.0891, 0.6549, 0.679], ["Be", 0.1959, 0.5636, 0.3954], ["O", 0.3918, 0.6793, 0.9683], ["Lu", 0.1993, 0.1203, 0.3895], ["O", 0.885, 0.4132, 0.2082], ["Lu", 0.8989, 0.0956, 0.9932], ["N", 0.1454, 0.6763, 0.9462], ["N", 0.7259, 0.9279, 0.6049], ["Lu", 0.6611, 0.3193, 0.9091], ["Be", 0.3005, 0.948, 0.7613], ["O", 0.3025, 0.2864, 0.32], ["Be", 0.7973, 0.5888, 0.6777], ["O", 0.6869, 0.4937, 0.7185], ["O", 0.5199, 0.4794, 0.912], ["O", 0.819, 0.1586, 0.4375], ["Be", 0.1556, 0.151, 0.6771], ["Be", 0.3012, 0.3814, 0.0269], ["Be", 0.6937, 0.3715, 0.6445], ["Be", 0.0555, 0.996, 0.825], ["O", 0.5067, 0.6629, 0.7574], ["Lu", 0.8891, 0.0462, 0.5801], ["Be", 0.4255, 0.5753, 0.8581], ["O", 0.4912, 0.2106, 0.8564], ["O", 0.0575, 0.0557, 0.2713], ["Lu", 0.027, 0.812, 0.0258], ["O", 0.1743, 0.8433, 0.1633], ["N", 0.9436, 0.3334, 0.585], ["O", 0.9636, 0.8725, 0.5261], ["O", 0.1631, 0.4385, 0.0202], ["N", 0.8735, 0.5892, 0.5382], ["O", 0.4141, 0.7468, 0.2161], ["N", 0.9162, 0.0653, 0.7785], ["O", 0.0834, 0.1354, 0.5544], ["O", 0.7871, 0.1096, 0.1726], ["O", 0.8593, 0.2681, 0.8987], ["Lu", 0.9524, 0.5721, 0.3042], ["Be", 0.1274, 0.7445, 0.8034], ["N", 0.9467, 0.7193, 0.1831], ["Lu", 0.6176, 0.0742, 0.7663], ["Lu", 0.3783, 0.3249, 0.7486], ["Lu", 0.0389, 0.8635, 0.3154], ["O", 0.6302, 0.6426, 0.542], ["O", 0.2043, 0.924, 0.4373], ["Lu", 0.6772, 0.035, 0.3374], ["Lu", 0.1624, 0.3426, 0.1974], ["O", 0.033, 0.8533, 0.8019], ["O", 0.1367, 0.5226, 0.2635], ["O", 0.8335, 0.8872, 0.9968], ["O", 0.192, 0.2739, 0.7318], ["O", 0.5747, 0.2106, 0.3869], ["Lu", 0.7575, 0.7772, 0.1767], ["O", 0.5985, 0.8383, 0.3785], ["Lu", 0.3734, 0.8896, 0.346], ["Lu", 0.3751, 0.387, 0.4675], ["Be", 0.4001, 0.1488, 0.9566], ["Be", 0.0292, 0.2572, 0.4992], ["O", 0.4714, 0.0129, 0.4803], ["N", 0.3772, 0.4684, 0.1184], ["Lu", 0.9502, 0.4015, 0.0039], ["N", 0.4406, 0.9761, 0.7173], ["Be", 0.8021, 0.2669, 0.5367], ["O", 0.0166, 0.2387, 0.0976], ["Be", 0.1565, 0.5302, 0.9093], ["Be", 0.6909, 0.9279, 0.9769], ["Lu", 0.5226, 0.6515, 0.3658], ["Be", 0.6671, 0.141, 0.1], ["N", 0.5347, 0.4355, 0.3255], ["N", 0.8402, 0.6653, 0.7907], ["O", 0.3399, 0.5587, 0.3499], ["O", 0.1815, 0.023, 0.7344], ["O", 0.2938, 0.5115, 0.8144], ["Be", 0.9774, 0.6154, 0.7833], ["Lu", 0.6789, 0.6133, 0.9009], ["O", 0.0707, 0.2823, 0.3689], ["Lu", 0.0921, 0.426, 0.6737], ["Be", 0.4889, 0.5324, 0.0484], ["Lu", 0.2521, 0.642, 0.1384]]}, "structure_after_r2scan": {"lattice_angstrom": [[11.018, -0.107, 0.048], [-0.107, 11.019, 0.113], [0.048, 0.113, 11.03]], "sites_fractional": [["Be", 0.0155, 0.647, 0.5491], ["Be", 0.4125, 0.0657, 0.6099], ["N", 0.7286, 0.231, 0.6875], ["Be", 0.8665, 0.4408, 0.5334], ["N", 0.7249, 0.3959, 0.495], ["N", 0.2752, 0.7966, 0.7742], ["N", 0.6011, 0.6212, 0.1053], ["Lu", 0.2284, 0.0427, 0.0891], ["Lu", 0.8354, 0.8626, 0.7842], ["O", 0.6286, 0.286, 0.0987], ["Be", 0.6176, 0.3462, 0.4056], ["N", 0.3181, 0.2367, 0.039], ["Be", 0.5065, 0.9822, 0.0883], ["N", 0.3973, 0.0056, 0.9904], ["N", 0.3939, 0.2081, 0.5756], ["O", 0.3936, 0.7463, 0.5029], ["Be", 0.8532, 0.2019, 0.7717], ["Lu", 0.4665, 0.8529, 0.8928], ["O", 0.331, 0.0586, 0.2569], ["Lu", 0.7842, 0.7879, 0.4797], ["O", 0.5597, 0.0734, 0.181], ["O", 0.6525, 0.8852, 0.8435], ["Lu", 0.4514, 0.2379, 0.1996], ["O", 0.7392, 0.615, 0.3312], ["Lu", 0.5371, 0.846, 0.5955], ["Lu", 0.3092, 0.6286, 0.6432], ["O", 0.0743, 0.0067, 0.9713], ["O", 0.0227, 0.495, 0.8409], ["Be", 0.2757, 0.7106, 0.896], ["O", 0.2111, 0.4849, 0.5265], ["O", 0.8277, 0.8988, 0.3221], ["Be", 0.7308, 0.5511, 0.4675], ["Be", 0.5215, 0.744, 0.1199], ["Lu", 0.692, 0.463, 0.1813], ["O", 0.089, 0.6732, 0.4265], ["Be", 0.4113, 0.4785, 0.2551], ["O", 0.7661, 0.472, 0.988], ["N", 0.5897, 0.8642, 0.0707], ["Be", 0.5654, 0.563, 0.6569], ["Lu", 0.9206, 0.2087, 0.2659], ["O", 0.4525, 0.4728, 0.626], ["O", 0.6884, 0.0877, 0.9622], ["Lu", 0.1343, 0.8602, 0.6075], ["Be", 0.485, 0.156, 0.4735], ["N", 0.0899, 0.6586, 0.6763], ["Be", 0.1942, 0.5635, 0.3941], ["O", 0.3928, 0.6754, 0.9658], ["Lu", 0.198, 0.1196, 0.3869], ["O", 0.8843, 0.4124, 0.2088], ["Lu", 0.9012, 0.0966, 0.9937], ["N", 0.1462, 0.6749, 0.9484], ["N", 0.726, 0.9262, 0.6059], ["Lu", 0.6625, 0.3217, 0.9085], ["Be", 0.3015, 0.9445, 0.7592], ["O", 0.3026, 0.2862, 0.3194], ["Be", 0.7946, 0.585, 0.6765], ["O", 0.6838, 0.4876, 0.7199], ["O", 0.5184, 0.48, 0.9151], ["O", 0.8182, 0.1593, 0.4379], ["Be", 0.1565, 0.1494, 0.6756], ["Be", 0.3014, 0.382, 0.0243], ["Be", 0.6919, 0.3681, 0.6433], ["Be", 0.056, 0.9957, 0.8255], ["O", 0.5064, 0.6602, 0.7528], ["Lu", 0.8888, 0.0469, 0.5795], ["Be", 0.427, 0.5739, 0.8553], ["O", 0.4947, 0.2127, 0.8535], ["O", 0.0585, 0.0564, 0.2692], ["Lu", 0.0291, 0.8122, 0.025], ["O", 0.1736, 0.8441, 0.1623], ["N", 0.9441, 0.3323, 0.5803], ["O", 0.9635, 0.873, 0.5268], ["O", 0.1618, 0.4334, 0.0156], ["N", 0.8734, 0.5877, 0.5383], ["O", 0.4142, 0.7489, 0.2167], ["N", 0.9194, 0.0659, 0.7782], ["O", 0.0852, 0.1362, 0.5535], ["O", 0.7878, 0.1086, 0.1732], ["O", 0.8592, 0.269, 0.8967], ["Lu", 0.95, 0.5732, 0.3043], ["Be", 0.1287, 0.7453, 0.8058], ["N", 0.9439, 0.7224, 0.1842], ["Lu", 0.6188, 0.0745, 0.7685], ["Lu", 0.376, 0.3229, 0.749], ["Lu", 0.0385, 0.8651, 0.3156], ["O", 0.6311, 0.6385, 0.5418], ["O", 0.2054, 0.9227, 0.4363], ["Lu", 0.677, 0.0342, 0.3409], ["Lu", 0.1648, 0.3482, 0.198], ["O", 0.0333, 0.8519, 0.8063], ["O", 0.1353, 0.5258, 0.2611], ["O", 0.8335, 0.8885, 0.9985], ["O", 0.1899, 0.2731, 0.7294], ["O", 0.5771, 0.2103, 0.3864], ["Lu", 0.7572, 0.7818, 0.1792], ["O", 0.5993, 0.8396, 0.378], ["Lu", 0.377, 0.892, 0.3465], ["Lu", 0.372, 0.3863, 0.4682], ["Be", 0.4044, 0.1514, 0.9564], ["Be", 0.0313, 0.2576, 0.498], ["O", 0.4734, 0.013, 0.4823], ["N", 0.3708, 0.469, 0.1208], ["Lu", 0.95, 0.4008, 0.0037], ["N", 0.4425, 0.9758, 0.7192], ["Be", 0.8006, 0.2654, 0.5374], ["O", 0.0158, 0.2387, 0.0962], ["Be", 0.1553, 0.5297, 0.9087], ["Be", 0.6913, 0.9296, 0.9793], ["Lu", 0.522, 0.6508, 0.3671], ["Be", 0.6679, 0.1406, 0.102], ["N", 0.5326, 0.4348, 0.3258], ["N", 0.8384, 0.6656, 0.7858], ["O", 0.3393, 0.5576, 0.3504], ["O", 0.1838, 0.0213, 0.7328], ["O", 0.2927, 0.5127, 0.8149], ["Be", 0.9765, 0.6171, 0.7776], ["Lu", 0.6767, 0.6148, 0.9013], ["O", 0.071, 0.2815, 0.3669], ["Lu", 0.0893, 0.4245, 0.6745], ["Be", 0.4833, 0.5361, 0.0483], ["Lu", 0.2528, 0.6473, 0.1384]]}, "run_times": ["r²SCAN and HSE06 on the channel's crystal in our DFT code (8 atoms): 26 s on 16 vCPUs (Intel Xeon).", "melt, quench and vibrations of the glass with PET-MAD, 6 runs (121 atoms): 2,492 to 4,053 s each on 4 vCPUs (AMD EPYC).", "r²SCAN relaxation of the glass in our DFT code, 6 runs (121 atoms): 238 to 1,007 s each on 16 vCPUs (AMD EPYC, Intel Xeon).", "levels of the glass in our DFT code, once with HSE06 and twice with dielectric-dependent PBE0, 6 runs (121 atoms): 530 to 794 s each on 16 vCPUs (AMD EPYC, Intel Xeon).", "melt and quench of the insulator on the channel with PET-MAD, 10 runs (240 atoms): 681 to 1,576 s each on 16 vCPUs (AMD EPYC, Intel Xeon).", "r²SCAN relaxation of the stack in our DFT code, 10 runs (240 atoms): 135 to 484 s each on 16 vCPUs (AMD EPYC, Intel Xeon)."]}